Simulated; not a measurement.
{"title": "Ligand's removal by adsorbed hydrogen, on bare Ta(110): first CpH dissociates at a bond to H; and in this step the two parts join again and leave", "sort": "ligand's removal by adsorbed hydrogen", "process": "Steps of this sort occur in the reducing step of a metal's deposition. These molecules and this surface are one of many combinations that were calculated for comparison, and need not be a working process.", "equation": "C₅H₅* + H* → CpH", "notation": "A star marks what is bound to the surface.", "surface": "bare Ta(110), carrying the product of CpH → C₅H₅* + H*", "molecules": ["CpH, cyclopentadiene"], "series": [{"series": "on several surfaces: first CpH dissociates at a bond to H; and in this step the two parts join again and leave", "what_changes": "the surface", "here": "bare Ta(110)"}, {"series": "on bare Ta(110): first HL dissociates at a bond to H; and in this step the two parts join again and leave", "what_changes": "the ligand L", "here": "Cp"}], "method": {"slab": "The slab was cut from the bulk crystal, with 4 atomic layers. The lowest 2 are held at the bulk's places. The cell has r²SCAN+rVV10's own lattice constants. For this record DFT relaxed all but the 32 held atoms of the slab's 75 (Ta₆₄C₅H₆), in a periodic cell of 11.41 by 11.41 Å at 109° (1.23 nm²) that is 22.5 Å high.", "dft": "Plane-wave PAW DFT in our DFT code, with a cutoff of 510 eV (around which the plane waves fade out), a 3×3 mesh of k-points shifted from Γ by 0.5 and 0.5 of a step, Gaussian smearing of 0.2 eV and a dipole correction. Each gas is one molecule in a box, at the same cutoff. Structures were converged on r²SCAN+rVV10's own forces, to 0.03 eV/Å unless a doubt says otherwise, by our optimiser, in which a learned potential only chooses the next point. Each energy is then a single point with a search for lower electronic states, magnetic ones included. The values in rev-vdW-DF2 and RPBE are such single points on r²SCAN+rVV10's structures, and not those methods' own minima or saddles. RPBE has no dispersion term, so can put a state that dispersion binds, as it does a large adsorbed molecule, far too high.", "search": "Paths were searched with the potential PET-MAD (PET-MAD-S 1.6, learned from r²SCAN without spin), with D3(BJ) added. From 5 choices of reacting atoms it relaxed 192 poses with the bonds half made, tried to climb from 4 of them to saddles, and drove the bonds from 20 other starts, and found 20 paths, repeats included. A second learned potential made 126 further searches for saddles. The path that is given began as the second potential's proposal. 6 of the lowest paths were then tried in DFT. The record gives one that runs downhill from the gas if there is one, and otherwise the lowest, preferring those without side reactions. Each saddle has a negative curvature in DFT, and was followed down on both sides. A lower path, or another reaction altogether, may exist.", "zero_point_terms": "They are harmonic, from the vibrations of 17 atoms at and around the reacting bonds, with all the others held. Each is for r²SCAN+rVV10's own states, and needn't suit a method whose value is between others.", "warnings": "The optimiser's points go through the program's interface for dynamics, which can warn of a trajectory's energy whenever the search jumps to an unrelated structure. A real change of electronic state at a given structure shows against its single point, and is then listed as a doubt."}, "known_errors": ["Too few measurements were found to check this sort of step. Against the barrier to H₂'s desorption from Cu(111), derived from experiments, r²SCAN+rVV10 was 0.10 eV too high (11% of its size). On the same structures the error was 0.01 eV (1%) in rev-vdW-DF2, 0.01 eV (1%) in RPBE.", "In 97 random steps of this kind, searched with one potential, a second search with twice the tries found a path more than 0.1 eV lower, or one with no barrier, in 16, where barriers averaged 0.9 eV. Three slower ones hadn't ended, and neither search can find a mechanism that wasn't among its routes.", "On our structures, mostly of non-metals, VASP's single points repeated 133 of r²SCAN+rVV10's barriers to 0.008 eV on average (1% of their mean size), and 159 reaction energies to 0.012 eV (1%). A finer k-mesh moved such values by under 0.01 eV on average (under 1%), and by 0.17 eV at most.", "Energies are electronic ones, extrapolated to no smearing, with no zero-point, thermal or entropy terms and no spin–orbit coupling. They hold for this slab and coverage, and the slab's size wasn't varied for this case."], "reacting_bonds": {"site_and_mechanism": "from neighbouring sites", "bonds_to_form": ["H72–C69"], "bonds_free_to_break_or_stay": ["H72–Ta50", "H72–Ta61", "H72–Ta62", "C65–Ta53", "C65–Ta54", "C66–Ta49", "C66–Ta53", "C67–Ta49", "C67–Ta50", "C68–Ta50", "C68–Ta54", "C69–Ta54"]}, "outcome": "One saddle was found on the path. The path's largest rise is from the surface before the step to the products apart.", "values": [{"quantity": "barrier", "definition": "The energy of the saddle less that of the surface before the step. The path itself starts 0.12 eV above the latter, and no barrier between those two was calculated.", "eV": {"r²SCAN+rVV10": 1.17, "rev-vdW-DF2": 1.07, "RPBE": 1.04}, "agreement": "The slab's 2 methods with dispersion span 0.10 eV, or 9% of r²SCAN+rVV10's value.", "zero_point_term_to_add_eV": {"r²SCAN+rVV10": -0.02}}, {"quantity": "reverse barrier", "definition": "The energy of the saddle less that of the path's end.", "eV": {"r²SCAN+rVV10": 0.15, "rev-vdW-DF2": 0.15, "RPBE": 0.15}, "agreement": "The slab's 2 methods with dispersion span 0.00 eV, or 0% of r²SCAN+rVV10's value.", "zero_point_term_to_add_eV": {"r²SCAN+rVV10": -0.12}}, {"quantity": "largest rise", "definition": "Each method's own largest rise from one state to a later one, between the reactants and the products, among the states that it calculated. In r²SCAN+rVV10 it's from the surface before the step to the products apart.", "eV": {"r²SCAN+rVV10": 4.57, "rev-vdW-DF2": 3.85, "RPBE": 2.53}, "agreement": "The slab's 2 methods with dispersion span 0.72 eV, or 16% of r²SCAN+rVV10's value.", "zero_point_term_to_add_eV": {"r²SCAN+rVV10": 0.14}}, {"quantity": "reaction energy", "definition": "The energy of the products apart less that of the surface before the step. It's negative where the step releases energy. The surface after was relaxed from this path's end, and may not be in its lowest form.", "eV": {"r²SCAN+rVV10": 4.57, "rev-vdW-DF2": 3.85, "RPBE": 2.53}, "agreement": "The slab's 2 methods with dispersion agree on the sign, and span 0.72 eV, or 16% of r²SCAN+rVV10's value. RPBE, without dispersion, has the same sign as r²SCAN+rVV10.", "zero_point_term_to_add_eV": {"r²SCAN+rVV10": 0.14}}, {"quantity": "reaction energy before anything leaves", "definition": "The energy of the path's end less that of the surface before the step.", "eV": {"r²SCAN+rVV10": 1.02, "rev-vdW-DF2": 0.92, "RPBE": 0.9}, "agreement": "The slab's 2 methods with dispersion agree on the sign, and span 0.10 eV, or 10% of r²SCAN+rVV10's value. RPBE, without dispersion, has the same sign as r²SCAN+rVV10.", "zero_point_term_to_add_eV": {"r²SCAN+rVV10": 0.1}}, {"quantity": "desorption energy of what leaves", "definition": "The energy of the products apart less that of the path's end. It includes the surface's relaxation afterwards, and no barrier to it was searched for.", "eV": {"r²SCAN+rVV10": 3.55, "rev-vdW-DF2": 2.93, "RPBE": 1.63}, "agreement": "The slab's 2 methods with dispersion agree on the sign, and span 0.62 eV, or 17% of r²SCAN+rVV10's value. RPBE, without dispersion, has the same sign as r²SCAN+rVV10.", "zero_point_term_to_add_eV": {"r²SCAN+rVV10": 0.04}}], "rate_constants": {"about": "log₁₀ of rates in s⁻¹ over one saddle at one site, by harmonic transition-state theory. Each takes its method's energies, and r²SCAN+rVV10's quantum vibrations of the atoms that the zero-point terms cover, with those under 50 cm⁻¹ raised to that. The spread is that of the methods with dispersion. It isn't the whole error, since tunnelling, other paths, anharmonic motion and the other atoms' entropy are left out. None is given where a barrier is too low for the theory, or from a molecule that the method binds by under 3kT. They haven't been checked against measurements, and aren't rates of growth or etching.", "tables": [{"of": "From the surface before the step over the saddle. The products lie above this saddle, so the whole step can be far slower.", "rates": [{"celsius": 100, "log10_per_second": {"r²SCAN+rVV10": -2.4, "rev-vdW-DF2": -1.2, "RPBE": -0.8}, "spread_in_decades": 1.2}, {"celsius": 200, "log10_per_second": {"r²SCAN+rVV10": 0.9, "rev-vdW-DF2": 1.9, "RPBE": 2.2}, "spread_in_decades": 1.0}, {"celsius": 300, "log10_per_second": {"r²SCAN+rVV10": 3.1, "rev-vdW-DF2": 3.9, "RPBE": 4.1}, "spread_in_decades": 0.8}, {"celsius": 400, "log10_per_second": {"r²SCAN+rVV10": 4.6, "rev-vdW-DF2": 5.3, "RPBE": 5.5}, "spread_in_decades": 0.7}]}]}, "notes": ["A separate search over sites and conformers found no product of this equation alone that lies more than 0.05 eV below this path's.", "rev-vdW-DF2's values are less sure, since the program warned of the path's end (density in vacuum)."], "states": {"about": "All of these are r²SCAN+rVV10's, unless a key names another method. An atom's number is its place in the cell, and a bonded neighbour is any atom within about 1.3 times the sum of the covalent radii, which at a saddle can be a mere contact. Energies count from the surface before the step, with any arriving gas far away. An imaginary wavenumber is from DFT's curvature along a direction that the optimiser's model gave, so its size is a lower limit. Stiff vibrations are the harmonic ones above 1300 cm⁻¹, of the atoms around the reacting bonds alone. Where a molecule has no bound empty level, its LUMO is a state of its box. A d band's centre is taken from 10 eV below the Fermi level to 5 eV above. The dipole is the whole cell's, and is positive where its positive end is on top.", "in_order": [{"state": "the surface before the step", "is": "a minimum", "energy_eV": 0.0, "lengths_Å": {"H72–C69": 4.71, "H72–Ta50": 2.05, "H72–Ta61": 2.07, "H72–Ta62": 1.96, "C65–Ta53": 2.38, "C65–Ta54": 2.45, "C66–Ta49": 2.33, "C66–Ta53": 2.41, "C67–Ta49": 2.31, "C67–Ta50": 2.43, "C68–Ta50": 2.37, "C68–Ta54": 2.46, "C69–Ta54": 2.23}, "stiff_vibrations_per_cm": [1317, 1318, 3056, 3065, 3069, 3078, 3211], "bonded_neighbours_Å": {"Ta49": "C67 2.31, C66 2.33, 10 Ta at 2.82 to 3.48", "Ta50": "H72 2.05, C68 2.37, C67 2.43, 10 Ta at 2.85 to 3.41", "Ta53": "C65 2.38, C66 2.41, 10 Ta at 2.85 to 3.33", "Ta54": "C69 2.23, C65 2.45, C68 2.46, 10 Ta at 2.85 to 3.48", "Ta61": "H72 2.07, 10 Ta at 2.77 to 3.33", "Ta62": "H72 1.96, 10 Ta at 2.76 to 3.36", "C65": "H70 1.09, C69 1.45, C66 1.51, Ta53 2.38, Ta54 2.45", "C66": "H71 1.09, C65 1.51, C67 1.53, Ta49 2.33, Ta53 2.41", "C67": "H73 1.09, C68 1.51, C66 1.53, Ta49 2.31, Ta50 2.43", "C68": "H74 1.09, C69 1.45, C67 1.51, Ta50 2.37, Ta54 2.46", "C69": "H75 1.08, C68 1.45, C65 1.45, Ta54 2.23", "H72": "Ta62 1.96, Ta50 2.05, Ta61 2.07"}, "bader_charges_e": {"Ta49": 0.43, "Ta50": 0.55, "Ta53": 0.35, "Ta54": 0.4, "Ta61": 0.04, "Ta62": 0.09, "C65": -0.39, "C66": -0.43, "C67": -0.42, "C68": -0.38, "C69": -0.22, "H72": -0.61}, "work_function_eV": 4.2, "d_band_centres_from_the_fermi_level_eV": {"Ta49": 0.37, "Ta50": 0.45, "Ta53": 0.52, "Ta54": 0.41, "Ta61": 0.54, "Ta62": 0.47}, "dipole_e_Å": 0.56}, {"state": "the path's start", "is": "a minimum", "energy_eV": 0.12, "lengths_Å": {"H72–C69": 2.55, "H72–Ta50": 4.71, "H72–Ta61": 6.23, "H72–Ta62": 4.31, "C65–Ta53": 2.38, "C65–Ta54": 2.48, "C66–Ta49": 2.31, "C66–Ta53": 2.45, "C67–Ta49": 2.3, "C67–Ta50": 2.45, "C68–Ta50": 2.37, "C68–Ta54": 2.49, "C69–Ta54": 2.23}, "other_bonds_since_the_reactants": "Ta54–H72, Ta58–H72 and Ta59–H72 formed"}, {"state": "the saddle", "is": "a saddle", "energy_eV": 1.17, "lengths_Å": {"H72–C69": 1.46, "H72–Ta50": 3.99, "H72–Ta61": 6.85, "H72–Ta62": 5.37, "C65–Ta53": 2.31, "C65–Ta54": 2.43, "C66–Ta49": 2.32, "C66–Ta53": 2.43, "C67–Ta49": 2.32, "C67–Ta50": 2.43, "C68–Ta50": 2.32, "C68–Ta54": 2.43, "C69–Ta54": 2.23}, "angles_deg": {"Ta50–H72–C69": 63, "Ta61–H72–C69": 48, "Ta62–H72–C69": 120, "Ta54–C69–H72": 56}, "imaginary_wavenumber_per_cm": 982, "stiff_vibrations_per_cm": [1302, 1748, 3048, 3048, 3074, 3088, 3110], "bonded_neighbours_Å": {"Ta49": "C66 2.32, C67 2.32, 10 Ta at 2.80 to 3.53", "Ta50": "C68 2.32, C67 2.43, 10 Ta at 2.84 to 3.37", "Ta53": "C65 2.31, C66 2.43, 10 Ta at 2.84 to 3.37", "Ta54": "H72 1.87, C69 2.23, C68 2.43, C65 2.43, 10 Ta at 2.85 to 3.53", "Ta61": "10 Ta at 2.76 to 3.32", "Ta62": "10 Ta at 2.76 to 3.38", "C65": "H70 1.09, C69 1.49, C66 1.51, Ta53 2.31, Ta54 2.43", "C66": "H71 1.09, C65 1.51, C67 1.53, Ta49 2.32, Ta53 2.43", "C67": "H73 1.09, C68 1.51, C66 1.53, Ta49 2.32, Ta50 2.43", "C68": "H74 1.09, C69 1.49, C67 1.51, Ta50 2.32, Ta54 2.43", "C69": "H75 1.09, C65 1.49, C68 1.49, Ta54 2.23", "H72": "Ta54 1.87"}, "bader_charges_e": {"Ta49": 0.41, "Ta50": 0.38, "Ta53": 0.38, "Ta54": 0.54, "Ta61": -0.15, "Ta62": -0.19, "C65": -0.42, "C66": -0.41, "C67": -0.41, "C68": -0.42, "C69": -0.15, "H72": -0.21}, "work_function_eV": 4.1, "dipole_e_Å": 0.63, "other_bonds_since_the_reactants": "Ta54–H72 formed"}, {"state": "the path's end", "is": "a minimum", "energy_eV": 1.02, "lengths_Å": {"H72–C69": 1.15, "H72–Ta50": 3.97, "H72–Ta61": 6.7, "H72–Ta62": 5.62, "C65–Ta53": 2.27, "C65–Ta54": 2.45, "C66–Ta49": 2.31, "C66–Ta53": 2.44, "C67–Ta49": 2.31, "C67–Ta50": 2.44, "C68–Ta50": 2.27, "C68–Ta54": 2.45, "C69–Ta54": 2.34}, "stiff_vibrations_per_cm": [1573, 2356, 3014, 3017, 3025, 3077, 3092], "bonded_neighbours_Å": {"Ta49": "C66 2.31, C67 2.31, 10 Ta at 2.78 to 3.57", "Ta50": "C68 2.27, C67 2.44, 10 Ta at 2.85 to 3.38", "Ta53": "C65 2.27, C66 2.44, 10 Ta at 2.85 to 3.38", "Ta54": "H72 2.09, C69 2.34, C65 2.45, C68 2.45, 10 Ta at 2.84 to 3.57", "Ta61": "10 Ta at 2.76 to 3.34", "Ta62": "10 Ta at 2.75 to 3.36", "C65": "H70 1.09, C66 1.51, C69 1.52, Ta53 2.27, Ta54 2.45", "C66": "H71 1.09, C65 1.51, C67 1.54, Ta49 2.31, Ta53 2.44", "C67": "H73 1.09, C68 1.51, C66 1.54, Ta49 2.31, Ta50 2.44", "C68": "H74 1.09, C67 1.51, C69 1.52, Ta50 2.27, Ta54 2.45", "C69": "H75 1.09, H72 1.15, C65 1.52, C68 1.52, Ta54 2.34", "H72": "C69 1.15, Ta54 2.09"}, "bader_charges_e": {"Ta49": 0.41, "Ta50": 0.41, "Ta53": 0.41, "Ta54": 0.44, "Ta61": -0.14, "Ta62": -0.18, "C65": -0.46, "C66": -0.42, "C67": -0.42, "C68": -0.46, "C69": -0.08, "H72": -0.04}, "work_function_eV": 4.08, "dipole_e_Å": 0.65, "other_bonds_since_the_reactants": "Ta54–H72 formed"}, {"state": "the surface after the step", "is": "a minimum", "bonded_neighbours_Å": {"Ta49": "10 Ta at 2.78 to 3.30", "Ta50": "10 Ta at 2.77 to 3.29", "Ta53": "10 Ta at 2.77 to 3.29", "Ta54": "10 Ta at 2.77 to 3.30", "Ta61": "10 Ta at 2.78 to 3.29", "Ta62": "10 Ta at 2.78 to 3.29"}, "bader_charges_e": {"Ta49": -0.14, "Ta50": -0.13, "Ta53": -0.13, "Ta54": -0.13, "Ta61": -0.13, "Ta62": -0.13}, "work_function_eV": 4.98, "dipole_e_Å": 0.04}, {"state": "the leaving gas", "is": "a molecule of C₅H₆", "lengths_Å": {"H72–C69": 1.1}, "bonded_neighbours_Å": {"C65": "H70 1.08, C66 1.35, C69 1.50", "C66": "H71 1.08, C65 1.35, C67 1.46", "C67": "H73 1.08, C68 1.35, C66 1.46", "C68": "H74 1.08, C67 1.35, C69 1.50", "C69": "H72 1.10, H75 1.10, C68 1.50, C65 1.50", "H72": "C69 1.10"}, "bader_charges_e": {"C65": -0.05, "C66": -0.04, "C67": -0.04, "C68": -0.05, "C69": 0.02, "H72": 0.03}, "homo_lumo_gap_eV": {"r²SCAN+rVV10": 4.15}}]}, "structures": {"about": "Positions in Å of the reacting groups and the atoms that hold them, with the vacuum along +z. The slab is periodic in its plane, so two bonded atoms may be printed a cell apart. The minima and saddles are r²SCAN+rVV10's.", "the path's start": "Ta49 3.73 5.28 12.89; Ta50 2.86 8.00 13.02; Ta53 6.57 5.40 13.04; Ta54 5.77 8.16 13.12; Ta58 8.66 8.03 12.84; Ta59 7.58 10.75 12.88; Ta61 0.88 5.40 12.88; Ta62 0.02 8.10 12.90; C65 6.08 6.61 15.02; C66 4.92 5.67 14.83; C67 3.66 6.55 14.82; C68 4.16 7.96 15.00; C69 5.56 7.92 15.33; H70 6.99 6.28 15.52; H71 4.88 4.83 15.52; H72 7.36 9.07 13.93; H73 2.88 6.23 15.51; H74 3.52 8.72 15.47; H75 6.08 8.68 15.89", "the saddle": "Ta49 3.75 5.30 12.91; Ta50 2.89 8.01 13.03; Ta53 6.58 5.40 13.03; Ta54 5.79 8.18 13.06; Ta58 8.66 8.03 12.85; Ta59 7.57 10.70 12.90; Ta61 0.89 5.40 12.88; Ta62 0.01 8.11 12.90; C65 6.17 6.67 14.92; C66 4.99 5.72 14.83; C67 3.73 6.61 14.83; C68 4.23 8.04 14.92; C69 5.68 8.03 15.28; H70 7.06 6.33 15.44; H71 4.96 4.93 15.57; H72 6.42 9.07 14.58; H73 2.99 6.32 15.57; H74 3.62 8.77 15.44; H75 6.00 8.48 16.21", "the path's end": "Ta49 3.73 5.28 12.89; Ta50 2.89 7.99 13.02; Ta53 6.57 5.39 13.02; Ta54 5.79 8.19 13.05; Ta58 8.65 8.05 12.86; Ta59 7.59 10.74 12.87; Ta61 0.88 5.41 12.89; Ta62 0.00 8.11 12.90; C65 6.13 6.60 14.89; C66 4.94 5.66 14.82; C67 3.69 6.55 14.82; C68 4.18 7.97 14.89; C69 5.62 7.94 15.38; H70 7.01 6.24 15.43; H71 4.91 4.86 15.56; H72 6.24 8.83 14.99; H73 2.94 6.25 15.56; H74 3.55 8.69 15.43; H75 5.72 8.09 16.46"}, "run_times": ["search for the lowest product with the learned potential PET-MAD and D3(BJ), 2 runs (75 atoms): 123 to 320 s each on 16 vCPUs (AMD EPYC).", "first guesses at the step's saddles with the learned potential PET-MAD and D3(BJ), 2 runs (75 atoms): 278 to 316 s each on 16 vCPUs (AMD EPYC).", "relaxations with a learned potential, and not DFT, 2 runs (64 to 75 atoms): 3 to 32 s each on one shared H100.", "checks of the proposed structures with the learned potential PET-MAD and D3(BJ), 3 runs (75 atoms): 16 to 137 s each on 8 vCPUs (AMD EPYC, Intel Xeon).", "r²SCAN+rVV10 relaxation in our DFT code, with the learned potential PET-MAD choosing the steps, 8 runs (64 to 75 atoms): 219 to 649 s each on 16 vCPUs (AMD EPYC, Intel Xeon, Intel Xeon Platinum 8375C).", "r²SCAN+rVV10 single point in our DFT code, with a search for lower electronic states, 11 runs (64 to 75 atoms): 1,048 to 3,527 s each on 16 vCPUs (AMD EPYC, Intel Xeon, Intel Xeon 6975P-C, Intel Xeon Platinum 8488C).", "r²SCAN+rVV10 relaxation of a molecule in our DFT code, with the learned potential PET-MAD choosing the steps, 3 runs (11 atoms): 28 to 42 s each on 8 vCPUs (AMD EPYC, Intel Xeon).", "r²SCAN+rVV10 single point of a molecule in our DFT code, with a search for lower electronic states, 3 runs (11 atoms): 34 to 88 s each on 8 vCPUs (AMD EPYC, Intel Xeon).", "search for the step's paths with the learned potential PET-MAD and D3(BJ) (75 atoms): 1,874 s on 16 vCPUs (AMD EPYC).", "searches for saddles and their ends with a learned potential, and not DFT, 3 runs (75 atoms): 5 to 340 s each on one shared H100.", "turning groups about their bonds, with no energies: 2 s on 4 vCPUs (AMD EPYC).", "r²SCAN+rVV10 search for saddles and their ends in our DFT code, with the learned potential PET-MAD choosing the steps (75 atoms): 11,823 s on 16 vCPUs (Intel Xeon).", "rev-vdW-DF2 single point of a molecule in our DFT code, with a search for lower electronic states (11 atoms): 27 s on 8 vCPUs (AMD EPYC 9755).", "RPBE single point of a molecule in our DFT code, with a search for lower electronic states (11 atoms): 14 s on 8 vCPUs (Intel Xeon).", "rev-vdW-DF2 single point in our DFT code, with a search for lower electronic states (75 atoms): 956 s on 16 vCPUs (Intel Xeon 6975P-C).", "RPBE single point in our DFT code, with a search for lower electronic states (75 atoms): 1,362 s on 16 vCPUs (Intel Xeon Platinum 8488C).", "rev-vdW-DF2 single points on 3 structures in our DFT code, with a search for lower electronic states (75 atoms): 2,271 s on 16 vCPUs (AMD EPYC).", "RPBE single points on 3 structures in our DFT code, with a search for lower electronic states (75 atoms): 2,259 s on 16 vCPUs (Intel Xeon).", "r²SCAN+rVV10 force constants by finite differences in our DFT code, 4 runs (64 to 75 atoms): 3,022 to 7,856 s each on 16 vCPUs (AMD EPYC, Intel Xeon).", "r²SCAN+rVV10 force constants by finite differences in our DFT code (11 atoms): 294 s on 8 vCPUs (AMD EPYC 9755)."]}